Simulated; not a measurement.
{"formula": "Mg2Co3MnS8", "space_group": "R-3m", "property": "magnetocrystalline anisotropy and orbital moments", "method": {"name": "r²SCAN with spin–orbit coupling, in the projected form, by second variation, summed by tetrahedra", "program": "dft", "known_error": "On 20 ferromagnetic metals in our tests, given their measured structures and orders, it had the measured easy direction for 16 and the anisotropy constant within a factor of two for 10, but another order can reverse its sign. r²SCAN has no unique form for spins that can tilt. On 60 random magnets with small cells, in the DFT code but with smearing, older PAW data and coarser k-meshes, the spin–orbit part in its multicollinear form, which we trust less, differed from the projected form's by a median of 21%, and had the other sign for 6. In the projected form, second variation came within 10% of self-consistent runs for 56 of the 58 of those that had both."}, "notes": ["The anisotropy is for 0 K, and includes the dipolar energy. We haven't tested the orbital moments against measurements.", "The remaining notes are on the crystal's structure and ground state.", "Without a U, r²SCAN can turn an insulating sulfide or selenide with moments into a metal, as r²SCAN did GaV₄S₈ in our tests, though most such metals had no gap in HSE06 either.", "r²SCAN can give a metal moments that are too large, or that the real one lacks, and can choose the wrong order."], "structure": {"cell": {"a": 6.977, "c": 17.209}, "sites": [["Mg", "6c", 0, 0, 0.3757], ["Co", "9d", 0.5, 0, 0.5], ["Mn", "3a", 0, 0, 0], ["S", "6c", 0, 0, 0.2328], ["S", "18h", 0.1492, 0.8508, 0.0942]], "relaxed_in": "r²SCAN", "starting_structure": "a calculated one from the Materials Project"}, "values": {"anisotropy_constant_MJ_per_m3": -0.0046, "anisotropy_energy_meV_per_magnetic_atom": -0.0069, "easy_plane_at_right_angles_to": "c", "direction_is_clear_of_the_k_point_error": true, "spin_magnetisation_T": 0.19, "orbital_moments_μB": {"spins along c": {"Mn": 0.002}, "spins along a": {"Mn": 0.002}}}, "ground_state": {"method": "r²SCAN", "program": "dft", "energy_above_hull_meV_per_atom": 99, "magnetic_order": "ferromagnetic"}, "notes_on_the_results": {"notes": ["Spin–orbit coupling is added to the collinear state by second variation. In r²SCAN the spin moments within atomic spheres are Mn 3.71 μB.", "The spins lie in the plane at right angles to c. Along c they cost 0.0069 meV per magnetic atom more, so K = −0.0046 MJ/m³, to within about 0.0016 from the k-points and how they are summed.", "In meV per magnetic atom, the energy along a less that along c is made of −0.0120 from spin–orbit coupling in second variation with smearing, +0.0049 from removing the smearing and +0.0002 from the dipolar fields between the atoms (without a sample's shape). Half the change in each element's spin–orbit energy is Mg +0.0011, Co +0.0047, Mn −0.0080, S −0.0098. That splits what two elements cause together equally between them, and would add up to the first part if second order were exact.", "Orbital moments are means over a site's atoms, projected on orthogonalised (Löwdin) atomic orbitals, in second variation, and positive where parallel to the atom's spin.", "The anisotropy field 2|K|/M would be 0.061 T, but no field, magnetic hardness or energy product is given as a value where μ₀M is under 0.2 T.", "The dipolar part is summed over the spin density of the run without spin–orbit coupling. It leaves out each atom's field on itself, taking an atom to be all the points that lie nearest to it. With touching spheres as the atoms, it would be −0.0034 meV per magnetic atom, in place of +0.0002.", "In its projected form, r²SCAN sees the spin density only along the direction that is being tested, so a tilt of the spins away from that direction has no exchange field.", "The finest k-mesh has 1,568 points. The directions' energies are summed on it by tetrahedra, which have no smearing but converge more slowly with the k-mesh. The density, the spin and orbital moments and the elements' shares have a Gaussian smearing of 0.1 eV. The PAW data and the cutoff, of 561 eV, are the defaults of the DFT code."]}, "run_times": {"this_property": ["r²SCAN single point (14 atoms, 196 k-points, spin-polarised): 76 s on 4 vCPUs (Intel Xeon).", "NumPy and SciPy, dipolar sum over the spin density: 21 s on 4 vCPUs (Intel Xeon).", "r²SCAN single point with force-theorem magnetic anisotropy, continued from the converged state (14 atoms, 196 k-points, 1,568-point k-mesh for the non-self-consistent bands, spin-polarised): 7.0 min on 4 vCPUs (Intel Xeon).", "Together these used 35 vCPU-minutes."]}}